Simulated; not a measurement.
{"formula": "LaZnGa", "space_group": "P6_3/mmc", "property": "electric field gradients and quadrupole couplings", "method": {"name": "r²SCAN", "program": "dft", "known_error": "In our tests on 74 crystals, 83 quadrupole couplings of various elements lay typically 10% from the measured ones, and within 25% four times in five, though small ones can be far off."}, "notes": ["The gradients are for atoms at rest. Vzz is the tensor's principal value of largest size. A coupling is the size of eQVzz/h, for the isotope's tabulated quadrupole moment Q (Stone, IAEA, INDC(NDS)-0833, 2021).", "The remaining notes are on the crystal's structure and ground state.", "A real form can lie above another if it is made at high pressure or temperature. DFT can also misrank two forms, as r²SCAN puts rutile above anatase, and hcp Co above bcc."], "caution": "Some of these results are doubtful; see the notes after them.", "structure": {"cell": {"a": 4.492, "c": 8.051}, "sites": [["La", "2a", 0, 0, 0], ["Zn", "2c", "1/3", "2/3", 0.25], ["Ga", "2d", "1/3", "2/3", 0.75]], "relaxed_in": "r²SCAN", "starting_structure": "a calculated one from the Materials Project"}, "values": {"sites": {"La": {"Vzz_1e21_V_per_m2": 0.21, "asymmetry": 0.0, "isotope": "139La", "quadrupole_coupling_size_MHz": 1.05, "highest_NQR_line_MHz": 0.224}, "Zn": {"Vzz_1e21_V_per_m2": 8.94, "asymmetry": 0.0, "isotope": "67Zn", "quadrupole_coupling_size_MHz": 26.4, "highest_NQR_line_MHz": 7.92}, "Ga": {"Vzz_1e21_V_per_m2": 1.62, "asymmetry": 0.0, "Vzz_axis": "along c", "isotope": "69Ga", "quadrupole_coupling_size_MHz": 6.68, "highest_NQR_line_MHz": 3.34}}}, "ground_state": {"method": "r²SCAN", "program": "dft", "energy_above_hull_meV_per_atom": 24, "magnetic_order": "none"}, "notes_on_the_results": {"notes": ["By Löwdin's projections, Ga's p orbital along the axis of Vzz holds 0.98 electrons, and the two across it 0.99 each on average. These counts move charge from anions to cations, so they compare only between sites with like neighbours, and to about 0.03 electron. So small an imbalance says little about the gradient.", "At La and Zn, a coarser mesh of k-points may change the gradient by up to a quarter, or by 0.04 × 10²¹ V/m² where it is small.", "The remaining notes are on the crystal's structure and ground state.", "The crystal lies 24 meV per atom above another structure of this formula, one built by analogy with a form of ErZnGa, in space group P6_3mc."]}, "run_times": {"this_property": ["r²SCAN single point with electric field gradients, 2 runs (6 atoms): 16 s (1,568 k-points) and 25 s (3,240 k-points) on 4 vCPUs (AMD EPYC).", "r²SCAN single point (6 atoms, 726 k-points): 8 s on 4 vCPUs (AMD EPYC).", "Together these used 3.3 vCPU-minutes."]}}